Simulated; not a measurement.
{"material": "amorphous Al₀.₇Zr₀.₃O₁.₆₅ on 4H-SiC", "family": "amorphous insulators on GaN and silicon carbide", "design": {"channel": "4H-SiC", "host": "Al", "guest": "Zr", "share": 0.3, "nitrogen": 0}, "what": "one periodic stack of amorphous Al₀.₇Zr₀.₃O₁.₆₅ and 4H-SiC(0001), with two interfaces", "formula": "Al28Zr12C120H24O78Si120", "method": "Quenched from the melt with the learned potential PET-MAD, and partly relaxed in r²SCAN with the channel's inner planes held. The barriers use this stack's line-up, HSE06 edges for the channel, and dielectric-dependent PBE0 edges for the vibrating glass. The channel is two mirrored halves, whose backs are capped with hydrogen and face each other across a gap.", "check_against_measurements": {"summary": "Barriers for holes were compared with 18 photoemission values from three groups, mostly of simple oxides on GaN. A change of insulator within one group's values was 0.63 eV off, against 1.03 eV for predicting no change, but among the metal oxides alone it was hardly better than predicting no change. Barriers for electrons failed the same check (1.6 eV off, no better than no change), and oxynitrides, the interface's own dipole and the other properties are unchecked.", "properties": {"barrier for holes": {"bar": "missed, with an error in a change of 0.63 eV, where 0.5 was allowed and predicting no change gives 1.03", "least_change_taken_as_resolved": "0.65 eV"}}, "failed": {"barrier for electrons": "an error in a change of 1.63 eV, against a bar of 0.50 and 1.60 for predicting no change"}}, "known_limit": "Against 12 measured cases on GaN and SiC, ten of this method's conduction edges were within about 0.8 eV, as often high as low. MgO's was about 3 eV too low, and that of an oxide of Al and Ti 1.5 eV too high. So a change in the barrier for electrons between insulators was no better than predicting none.", "caveats": ["By our own rule, a cell is partly crystallised if its cations' strongest Bragg peak is over half a perfect crystal's. Glassy ones have 0.15 to 0.4 of it, and some lie between.", "The hybrid's gaps of these glasses can miss those of real films by about 2 eV either way. Silica's is 9.9 eV against a measured 8.9 (Afanas'ev and Stesmans, 2000), and MgO's barriers on GaN are 2.3 eV for holes and 0.1 for electrons, against a measured 1.2 and 2.8 (Supardan and colleagues, 2019)."], "against_photoemission": "This very pair wasn't compared. In the check's Al₂O₃ on 4H-SiC, the insulator's conduction edge over the channel's valence edge is 0.82 eV below one group's measured value, and the barrier for holes is 0.71 eV above one group's measured value. This design may miss by another amount.", "quench_ps": 13.8, "partly_crystallised": false, "strongest_bragg_peak_of_the_cations": 0.308, "barriers_ev": {"electrons": 0.817, "holes": 2.916}, "r2scan_gap_at_one_k_point_ev": 2.761, "largest_force_left_ev_angstrom": 0.022, "structure_from_learned_potential": {"lattice_angstrom": [[9.228, 5.328, 0.0], [-9.228, 5.328, 0.0], [0.0, 0.0, 44.675]], "sites_fractional": [["Si", 0.9949, 0.4972, 0.6152], ["Si", 0.1687, 0.8379, 0.6149], ["Si", 0.0041, 0.0021, 0.6143], ["Si", 0.164, 0.3315, 0.6136], ["Si", 0.327, 0.6611, 0.6125], ["Si", 0.3346, 0.1703, 0.6148], ["Si", 0.5016, 0.502, 0.6132], ["Si", 0.673, 0.8333, 0.612], ["Si", 0.5025, 0.0034, 0.6116], ["Si", 0.6654, 0.3334, 0.6135], ["Si", 0.8406, 0.6684, 0.6147], ["Si", 0.8353, 0.1705, 0.6126], ["C", 0.1617, 0.6658, 0.6008], ["C", 0.3354, 0.0034, 0.5997], ["C", 0.1692, 0.1684, 0.5994], ["C", 0.3329, 0.4986, 0.5993], ["C", 0.4999, 0.832, 0.5998], ["C", 0.5003, 0.334, 0.5998], ["C", 0.6712, 0.6663, 0.5995], ["C", 0.8369, 0.0034, 0.5998], ["C", 0.6682, 0.169, 0.5987], ["C", 0.8324, 0.4986, 0.5999], ["C", 0.0021, 0.8351, 0.5994], ["C", 0.0002, 0.3364, 0.599], ["Si", 0.1648, 0.6662, 0.5577], ["Si", 0.3331, 0.0008, 0.5573], ["Si", 0.1673, 0.1668, 0.5574], ["Si", 0.3331, 0.4994, 0.5571], ["Si", 0.4998, 0.8329, 0.5571], ["Si", 0.4996, 0.333, 0.5573], ["Si", 0.6679, 0.6664, 0.5572], ["Si", 0.8345, 0.0008, 0.5572], ["Si", 0.667, 0.1674, 0.5567], ["Si", 0.8334, 0.4997, 0.5574], ["Si", 0.0003, 0.8336, 0.5575], ["Si", 0.0001, 0.3343, 0.5571], ["C", 0.1667, 0.5, 0.5431], ["C", 0.3333, 0.8333, 0.5431], ["C", 0.1667, 1.0, 0.5431], ["C", 0.3333, 0.3333, 0.5431], ["C", 0.5, 0.6667, 0.5431], ["C", 0.5, 0.1667, 0.5431], ["C", 0.6667, 0.5, 0.5431], ["C", 0.8333, 0.8333, 0.5431], ["C", 0.6667, 1.0, 0.5431], ["C", 0.8333, 0.3333, 0.5431], ["C", 0.0, 0.6667, 0.5431], ["C", 0.0, 0.1667, 0.5431], ["Si", 0.1667, 0.5, 0.5007], ["Si", 0.3333, 0.8333, 0.5007], ["Si", 0.1667, 1.0, 0.5007], ["Si", 0.3333, 0.3333, 0.5007], ["Si", 0.5, 0.6667, 0.5007], ["Si", 0.5, 0.1667, 0.5007], ["Si", 0.6667, 0.5, 0.5007], ["Si", 0.8333, 0.8333, 0.5007], ["Si", 0.6667, 1.0, 0.5007], ["Si", 0.8333, 0.3333, 0.5007], ["Si", 0.0, 0.6667, 0.5007], ["Si", 0.0, 0.1667, 0.5007], ["C", 0.1667, 0.6667, 0.4866], ["C", 0.3333, 0.0, 0.4866], ["C", 0.1667, 0.1667, 0.4866], ["C", 0.3333, 0.5, 0.4866], ["C", 0.5, 0.8333, 0.4866], ["C", 0.5, 0.3333, 0.4866], ["C", 0.6667, 0.6667, 0.4866], ["C", 0.8333, 0.0, 0.4866], ["C", 0.6667, 0.1667, 0.4866], ["C", 0.8333, 0.5, 0.4866], ["C", 0.0, 0.8333, 0.4866], ["C", 0.0, 0.3333, 0.4866], ["Si", 0.1667, 0.6667, 0.4443], ["Si", 0.3333, 0.0, 0.4443], ["Si", 0.1667, 0.1667, 0.4443], ["Si", 0.3333, 0.5, 0.4443], ["Si", 0.5, 0.8333, 0.4443], ["Si", 0.5, 0.3333, 0.4443], ["Si", 0.6667, 0.6667, 0.4443], ["Si", 0.8333, 0.0, 0.4443], ["Si", 0.6667, 0.1667, 0.4443], ["Si", 0.8333, 0.5, 0.4443], ["Si", 0.0, 0.8333, 0.4443], ["Si", 0.0, 0.3333, 0.4443], ["C", 1.0, 0.5, 0.4304], ["C", 0.1667, 0.8333, 0.4304], ["C", 0.0, 0.0, 0.4304], ["C", 0.1667, 0.3333, 0.4304], ["C", 0.3333, 0.6667, 0.4304], ["C", 0.3333, 0.1667, 0.4304], ["C", 0.5, 0.5, 0.4304], ["C", 0.6667, 0.8333, 0.4304], ["C", 0.5, 1.0, 0.4304], ["C", 0.6667, 0.3333, 0.4304], ["C", 0.8333, 0.6667, 0.4304], ["C", 0.8333, 0.1667, 0.4304], ["Si", 1.0, 0.5, 0.388], ["Si", 0.1667, 0.8333, 0.388], ["Si", 0.0, 0.0, 0.388], ["Si", 0.1667, 0.3333, 0.388], ["Si", 0.3333, 0.6667, 0.388], ["Si", 0.3333, 0.1667, 0.388], ["Si", 0.5, 0.5, 0.388], ["Si", 0.6667, 0.8333, 0.388], ["Si", 0.5, 1.0, 0.388], ["Si", 0.6667, 0.3333, 0.388], ["Si", 0.8333, 0.6667, 0.388], ["Si", 0.8333, 0.1667, 0.388], ["C", 0.1667, 0.6667, 0.3739], ["C", 0.3333, 0.0, 0.3739], ["C", 0.1667, 0.1667, 0.3739], ["C", 0.3333, 0.5, 0.3739], ["C", 0.5, 0.8333, 0.3739], ["C", 0.5, 0.3333, 0.3739], ["C", 0.6667, 0.6667, 0.3739], ["C", 0.8333, 0.0, 0.3739], ["C", 0.6667, 0.1667, 0.3739], ["C", 0.8333, 0.5, 0.3739], ["C", 0.0, 0.8333, 0.3739], ["C", 0.0, 0.3333, 0.3739], ["H", 0.1667, 0.6667, 0.3499], ["H", 0.3333, 0.0, 0.3499], ["H", 0.1667, 0.1667, 0.3499], ["H", 0.3333, 0.5, 0.3499], ["H", 0.5, 0.8333, 0.3499], ["H", 0.5, 0.3333, 0.3499], ["H", 0.6667, 0.6667, 0.3499], ["H", 0.8333, 0.0, 0.3499], ["H", 0.6667, 0.1667, 0.3499], ["H", 0.8333, 0.5, 0.3499], ["H", 0.0, 0.8333, 0.3499], ["H", 0.0, 0.3333, 0.3499], ["Si", 0.0028, 0.504, 0.001], ["Si", 0.173, 0.8412, 0.9986], ["Si", 0.9971, 0.0001, 0.9998], ["Si", 0.1668, 0.3374, 0.9988], ["Si", 0.3325, 0.6764, 0.9979], ["Si", 0.3338, 0.1694, 0.0017], ["Si", 0.4969, 0.4989, 0.9985], ["Si", 0.664, 0.8346, 0.9983], ["Si", 0.5065, 0.0083, 0.0001], ["Si", 0.6714, 0.3402, 0.0015], ["Si", 0.8404, 0.6721, 0.0033], ["Si", 0.8349, 0.1751, 0.9988], ["C", 0.1669, 0.6724, 0.0136], ["C", 0.3372, 0.0039, 0.0141], ["C", 0.165, 0.1699, 0.0137], ["C", 0.3328, 0.5059, 0.0125], ["C", 0.5011, 0.8377, 0.0133], ["C", 0.5019, 0.3365, 0.0143], ["C", 0.6671, 0.6686, 0.0127], ["C", 0.831, 0.004, 0.0125], ["C", 0.6708, 0.1732, 0.0147], ["C", 0.8368, 0.5037, 0.0157], ["C", 0.0064, 0.8401, 0.0148], ["C", 0.0021, 0.3365, 0.0136], ["Si", 0.1669, 0.668, 0.0561], ["Si", 0.3338, 0.0002, 0.0564], ["Si", 0.166, 0.1674, 0.0562], ["Si", 0.333, 0.5012, 0.0555], ["Si", 0.5002, 0.8338, 0.0558], ["Si", 0.5004, 0.334, 0.0565], ["Si", 0.6659, 0.6669, 0.0559], ["Si", 0.8325, 0.0008, 0.0556], ["Si", 0.6674, 0.1674, 0.0566], ["Si", 0.8339, 0.5003, 0.0573], ["Si", 0.002, 0.8349, 0.0567], ["Si", 0.0005, 0.3335, 0.0562], ["C", 0.1667, 0.5, 0.0703], ["C", 0.3333, 0.8333, 0.0703], ["C", 0.1667, 1.0, 0.0703], ["C", 0.3333, 0.3333, 0.0703], ["C", 0.5, 0.6667, 0.0703], ["C", 0.5, 0.1667, 0.0703], ["C", 0.6667, 0.5, 0.0703], ["C", 0.8333, 0.8333, 0.0703], ["C", 0.6667, 1.0, 0.0703], ["C", 0.8333, 0.3333, 0.0703], ["C", 0.0, 0.6667, 0.0703], ["C", 0.0, 0.1667, 0.0703], ["Si", 0.1667, 0.5, 0.1127], ["Si", 0.3333, 0.8333, 0.1127], ["Si", 0.1667, 1.0, 0.1127], ["Si", 0.3333, 0.3333, 0.1127], ["Si", 0.5, 0.6667, 0.1127], ["Si", 0.5, 0.1667, 0.1127], ["Si", 0.6667, 0.5, 0.1127], ["Si", 0.8333, 0.8333, 0.1127], ["Si", 0.6667, 1.0, 0.1127], ["Si", 0.8333, 0.3333, 0.1127], ["Si", 0.0, 0.6667, 0.1127], ["Si", 0.0, 0.1667, 0.1127], ["C", 0.1667, 0.6667, 0.1268], ["C", 0.3333, 0.0, 0.1268], ["C", 0.1667, 0.1667, 0.1268], ["C", 0.3333, 0.5, 0.1268], ["C", 0.5, 0.8333, 0.1268], ["C", 0.5, 0.3333, 0.1268], ["C", 0.6667, 0.6667, 0.1268], ["C", 0.8333, 0.0, 0.1268], ["C", 0.6667, 0.1667, 0.1268], ["C", 0.8333, 0.5, 0.1268], ["C", 0.0, 0.8333, 0.1268], ["C", 0.0, 0.3333, 0.1268], ["Si", 0.1667, 0.6667, 0.1691], ["Si", 0.3333, 0.0, 0.1691], ["Si", 0.1667, 0.1667, 0.1691], ["Si", 0.3333, 0.5, 0.1691], ["Si", 0.5, 0.8333, 0.1691], ["Si", 0.5, 0.3333, 0.1691], ["Si", 0.6667, 0.6667, 0.1691], ["Si", 0.8333, 0.0, 0.1691], ["Si", 0.6667, 0.1667, 0.1691], ["Si", 0.8333, 0.5, 0.1691], ["Si", 0.0, 0.8333, 0.1691], ["Si", 0.0, 0.3333, 0.1691], ["C", 1.0, 0.5, 0.1831], ["C", 0.1667, 0.8333, 0.1831], ["C", 0.0, 0.0, 0.1831], ["C", 0.1667, 0.3333, 0.1831], ["C", 0.3333, 0.6667, 0.1831], ["C", 0.3333, 0.1667, 0.1831], ["C", 0.5, 0.5, 0.1831], ["C", 0.6667, 0.8333, 0.1831], ["C", 0.5, 1.0, 0.1831], ["C", 0.6667, 0.3333, 0.1831], ["C", 0.8333, 0.6667, 0.1831], ["C", 0.8333, 0.1667, 0.1831], ["Si", 1.0, 0.5, 0.2254], ["Si", 0.1667, 0.8333, 0.2254], ["Si", 0.0, 0.0, 0.2254], ["Si", 0.1667, 0.3333, 0.2254], ["Si", 0.3333, 0.6667, 0.2254], ["Si", 0.3333, 0.1667, 0.2254], ["Si", 0.5, 0.5, 0.2254], ["Si", 0.6667, 0.8333, 0.2254], ["Si", 0.5, 1.0, 0.2254], ["Si", 0.6667, 0.3333, 0.2254], ["Si", 0.8333, 0.6667, 0.2254], ["Si", 0.8333, 0.1667, 0.2254], ["C", 0.1667, 0.6667, 0.2396], ["C", 0.3333, 0.0, 0.2396], ["C", 0.1667, 0.1667, 0.2396], ["C", 0.3333, 0.5, 0.2396], ["C", 0.5, 0.8333, 0.2396], ["C", 0.5, 0.3333, 0.2396], ["C", 0.6667, 0.6667, 0.2396], ["C", 0.8333, 0.0, 0.2396], ["C", 0.6667, 0.1667, 0.2396], ["C", 0.8333, 0.5, 0.2396], ["C", 0.0, 0.8333, 0.2396], ["C", 0.0, 0.3333, 0.2396], ["H", 0.1667, 0.6667, 0.2635], ["H", 0.3333, 0.0, 0.2635], ["H", 0.1667, 0.1667, 0.2635], ["H", 0.3333, 0.5, 0.2635], ["H", 0.5, 0.8333, 0.2635], ["H", 0.5, 0.3333, 0.2635], ["H", 0.6667, 0.6667, 0.2635], ["H", 0.8333, 0.0, 0.2635], ["H", 0.6667, 0.1667, 0.2635], ["H", 0.8333, 0.5, 0.2635], ["H", 0.0, 0.8333, 0.2635], ["H", 0.0, 0.3333, 0.2635], ["O", 0.1612, 0.335, 0.9608], ["Al", 0.244, 0.0328, 0.9365], ["O", 0.8635, 0.8055, 0.7434], ["O", 0.5271, 0.2064, 0.7049], ["O", 0.5023, 0.4968, 0.6496], ["O", 0.9586, 0.3299, 0.7575], ["O", 0.3626, 0.2639, 0.7809], ["O", 0.6576, 0.8253, 0.9614], ["O", 0.2394, 0.5663, 0.7473], ["O", 0.0996, 0.7364, 0.8449], ["O", 0.5844, 0.121, 0.853], ["O", 0.9119, 0.9542, 0.8048], ["Zr", 0.73, 0.8336, 0.7769], ["Al", 0.5913, 0.8557, 0.9272], ["Zr", 0.0391, 0.5493, 0.8774], ["O", 0.7226, 0.7118, 0.8355], ["O", 0.4201, 0.7483, 0.9095], ["O", 0.6964, 0.3512, 0.9643], ["Al", 0.0107, 0.3325, 0.6714], ["Al", 0.6926, 0.5391, 0.8448], ["O", 0.5089, 0.7774, 0.7672], ["Al", 0.32, 0.5305, 0.7147], ["O", 0.6585, 0.3244, 0.651], ["Zr", 0.7958, 0.5793, 0.7451], ["O", 0.5296, 0.0301, 0.9638], ["O", 0.8635, 0.669, 0.9671], ["Al", 0.0566, 0.4793, 0.7314], ["Al", 0.2525, 0.4216, 0.8314], ["Al", 0.5519, 0.8825, 0.7322], ["O", 0.7967, 0.0275, 0.8568], ["Zr", 0.5092, 0.377, 0.6828], ["O", 0.1424, 0.5023, 0.9143], ["Al", 0.8425, 0.8959, 0.8426], ["O", 0.4868, 0.9937, 0.7479], ["O", 0.0756, 0.9187, 0.9158], ["O", 0.4007, 0.4221, 0.7125], ["O", 0.6358, 0.6095, 0.7693], ["O", 0.9932, 0.4957, 0.9639], ["O", 0.3227, 0.6601, 0.649], ["Zr", 0.4759, 0.183, 0.7516], ["O", 0.6046, 0.2506, 0.9124], ["O", 0.3313, 0.1703, 0.6525], ["O", 0.3809, 0.5296, 0.8024], ["O", 0.1102, 0.2877, 0.8079], ["Al", 0.3104, 0.5632, 0.8975], ["O", 0.832, 0.5132, 0.8619], ["O", 0.2273, 0.5248, 0.8602], ["O", 0.7172, 0.5125, 0.699], ["O", 0.8732, 0.2334, 0.7032], ["O", 0.7557, 0.8797, 0.9085], ["Al", 0.4938, 0.4597, 0.7886], ["Al", 0.8165, 0.0628, 0.8957], ["O", 0.3526, 0.9688, 0.9149], ["Al", 0.0099, 0.3505, 0.936], ["O", 0.1949, 0.8612, 0.9614], ["O", 0.1417, 0.9449, 0.7692], ["Al", 0.5078, 0.0904, 0.891], ["Al", 0.8484, 0.5151, 0.9461], ["O", 0.1796, 0.8603, 0.651], ["O", 0.8618, 0.662, 0.6505], ["O", 0.0211, 0.0064, 0.6502], ["Zr", 0.5028, 0.8148, 0.6669], ["Al", 0.0442, 0.954, 0.7371], ["O", 0.8536, 0.2842, 0.8207], ["Al", 0.9986, 0.3655, 0.797], ["Al", 0.9011, 0.1591, 0.7382], ["O", 0.1425, 0.7287, 0.9004], ["Al", 0.2789, 0.7836, 0.932], ["Al", 0.7268, 0.1132, 0.8325], ["O", 0.9748, 0.4789, 0.654], ["Al", 0.1674, 0.0047, 0.668], ["Zr", 0.1589, 0.9154, 0.8727], ["O", 0.4729, 0.4717, 0.9629], ["O", 0.1383, 0.4421, 0.7004], ["Zr", 0.1203, 0.7699, 0.8003], ["O", 0.9454, 0.6326, 0.7771], ["O", 0.9616, 0.5622, 0.7154], ["O", 0.673, 0.8274, 0.6487], ["O", 0.3669, 0.1197, 0.8715], ["O", 0.879, 0.4263, 0.9132], ["O", 0.8352, 0.2014, 0.9614], ["Al", 0.8827, 0.558, 0.6779], ["O", 0.3229, 0.1704, 0.9653], ["O", 0.5867, 0.4179, 0.816], ["Zr", 0.6715, 0.1692, 0.68], ["O", 0.1306, 0.552, 0.801], ["O", 0.314, 0.3084, 0.8464], ["O", 0.6443, 0.0394, 0.912], ["O", 0.9603, 0.215, 0.9085], ["O", 0.3243, 0.8074, 0.7953], ["O", 0.3266, 0.7021, 0.9623], ["Zr", 0.4467, 0.1997, 0.8295], ["Al", 0.3759, 0.3071, 0.8839], ["O", 0.8389, 0.1909, 0.6493], ["O", 0.4563, 0.7161, 0.7081], ["O", 0.6058, 0.9788, 0.698], ["O", 0.0343, 0.1109, 0.7503], ["O", 0.5682, 0.412, 0.8732], ["O", 0.7815, 0.594, 0.9175], ["O", 0.9785, 0.9736, 0.9639], ["O", 0.2795, 0.1961, 0.9153], ["O", 0.6464, 0.3673, 0.7555], ["O", 0.5206, 0.0086, 0.6488], ["Al", 0.7187, 0.4285, 0.8953], ["O", 0.1492, 0.9932, 0.7062], ["Zr", 0.8766, 0.8156, 0.9324], ["Al", 0.315, 0.6374, 0.7832], ["Al", 0.3235, 0.3398, 0.942], ["O", 0.6574, 0.9726, 0.805], ["O", 0.9893, 0.924, 0.8634], ["O", 0.5004, 0.1144, 0.795], ["Zr", 0.1308, 0.1089, 0.7945], ["Al", 0.5006, 0.9477, 0.7862], ["O", 0.3741, 0.449, 0.9065], ["Al", 0.666, 0.1813, 0.9434], ["O", 0.7449, 0.984, 0.7454], ["O", 0.2218, 0.0197, 0.8231], ["O", 0.143, 0.3266, 0.6494]]}, "structure_after_r2scan": {"lattice_angstrom": [[9.228, 5.328, 0.0], [-9.228, 5.328, 0.0], [0.0, 0.0, 44.675]], "sites_fractional": [["Si", 0.9937, 0.4941, 0.615], ["Si", 0.1672, 0.8346, 0.6147], ["Si", 0.0026, 0.9989, 0.6144], ["Si", 0.1625, 0.3283, 0.6135], ["Si", 0.3251, 0.6577, 0.6124], ["Si", 0.3325, 0.1666, 0.6146], ["Si", 0.5, 0.4986, 0.6133], ["Si", 0.6716, 0.8302, 0.6121], ["Si", 0.501, 1.0, 0.6115], ["Si", 0.6643, 0.3301, 0.6136], ["Si", 0.8386, 0.6648, 0.6149], ["Si", 0.8337, 0.1669, 0.6123], ["C", 0.1607, 0.6633, 0.6007], ["C", 0.3342, 0.0004, 0.5997], ["C", 0.1675, 0.1654, 0.5994], ["C", 0.3316, 0.4957, 0.5994], ["C", 0.4986, 0.8291, 0.5998], ["C", 0.499, 0.3311, 0.5999], ["C", 0.6697, 0.6635, 0.5997], ["C", 0.8354, 0.0002, 0.5999], ["C", 0.6667, 0.166, 0.5988], ["C", 0.831, 0.4957, 0.6], ["C", 0.0003, 0.8319, 0.5995], ["C", 0.999, 0.3334, 0.599], ["Si", 0.1645, 0.6656, 0.5576], ["Si", 0.333, 0.0004, 0.5573], ["Si", 0.1671, 0.1663, 0.5574], ["Si", 0.3329, 0.4988, 0.5572], ["Si", 0.4995, 0.8323, 0.5571], ["Si", 0.4994, 0.3325, 0.5573], ["Si", 0.6677, 0.6659, 0.5573], ["Si", 0.8343, 0.0002, 0.5572], ["Si", 0.6668, 0.1671, 0.5567], ["Si", 0.8331, 0.4992, 0.5575], ["Si", 0.9999, 0.833, 0.5575], ["Si", 0.9998, 0.3339, 0.557], ["C", 0.1667, 0.5, 0.5431], ["C", 0.3333, 0.8333, 0.5431], ["C", 0.1667, 1.0, 0.5431], ["C", 0.3333, 0.3333, 0.5431], ["C", 0.5, 0.6667, 0.5431], ["C", 0.5, 0.1667, 0.5431], ["C", 0.6667, 0.5, 0.5431], ["C", 0.8333, 0.8333, 0.5431], ["C", 0.6667, 1.0, 0.5431], ["C", 0.8333, 0.3333, 0.5431], ["C", 0.0, 0.6667, 0.5431], ["C", 0.0, 0.1667, 0.5431], ["Si", 0.1667, 0.5, 0.5007], ["Si", 0.3333, 0.8333, 0.5007], ["Si", 0.1667, 1.0, 0.5007], ["Si", 0.3333, 0.3333, 0.5007], ["Si", 0.5, 0.6667, 0.5007], ["Si", 0.5, 0.1667, 0.5007], ["Si", 0.6667, 0.5, 0.5007], ["Si", 0.8333, 0.8333, 0.5007], ["Si", 0.6667, 1.0, 0.5007], ["Si", 0.8333, 0.3333, 0.5007], ["Si", 0.0, 0.6667, 0.5007], ["Si", 0.0, 0.1667, 0.5007], ["C", 0.1667, 0.6667, 0.4866], ["C", 0.3333, 0.0, 0.4866], ["C", 0.1667, 0.1667, 0.4866], ["C", 0.3333, 0.5, 0.4866], ["C", 0.5, 0.8333, 0.4866], ["C", 0.5, 0.3333, 0.4866], ["C", 0.6667, 0.6667, 0.4866], ["C", 0.8333, 0.0, 0.4866], ["C", 0.6667, 0.1667, 0.4866], ["C", 0.8333, 0.5, 0.4866], ["C", 0.0, 0.8333, 0.4866], ["C", 0.0, 0.3333, 0.4866], ["Si", 0.1667, 0.6667, 0.4443], ["Si", 0.3333, 0.0, 0.4443], ["Si", 0.1667, 0.1667, 0.4443], ["Si", 0.3333, 0.5, 0.4443], ["Si", 0.5, 0.8333, 0.4443], ["Si", 0.5, 0.3333, 0.4443], ["Si", 0.6667, 0.6667, 0.4443], ["Si", 0.8333, 0.0, 0.4443], ["Si", 0.6667, 0.1667, 0.4443], ["Si", 0.8333, 0.5, 0.4443], ["Si", 0.0, 0.8333, 0.4443], ["Si", 0.0, 0.3333, 0.4443], ["C", 1.0, 0.5, 0.4304], ["C", 0.1667, 0.8333, 0.4304], ["C", 0.0, 0.0, 0.4304], ["C", 0.1667, 0.3333, 0.4304], ["C", 0.3333, 0.6667, 0.4304], ["C", 0.3333, 0.1667, 0.4304], ["C", 0.5, 0.5, 0.4304], ["C", 0.6667, 0.8333, 0.4304], ["C", 0.5, 1.0, 0.4304], ["C", 0.6667, 0.3333, 0.4304], ["C", 0.8333, 0.6667, 0.4304], ["C", 0.8333, 0.1667, 0.4304], ["Si", 1.0, 0.5, 0.388], ["Si", 0.1667, 0.8333, 0.388], ["Si", 0.0, 0.0, 0.388], ["Si", 0.1667, 0.3333, 0.388], ["Si", 0.3333, 0.6667, 0.388], ["Si", 0.3333, 0.1667, 0.388], ["Si", 0.5, 0.5, 0.388], ["Si", 0.6667, 0.8333, 0.388], ["Si", 0.5, 1.0, 0.388], ["Si", 0.6667, 0.3333, 0.388], ["Si", 0.8333, 0.6667, 0.388], ["Si", 0.8333, 0.1667, 0.388], ["C", 0.1667, 0.6667, 0.3739], ["C", 0.3333, 0.0, 0.3739], ["C", 0.1667, 0.1667, 0.3739], ["C", 0.3333, 0.5, 0.3739], ["C", 0.5, 0.8333, 0.3739], ["C", 0.5, 0.3333, 0.3739], ["C", 0.6667, 0.6667, 0.3739], ["C", 0.8333, 0.0, 0.3739], ["C", 0.6667, 0.1667, 0.3739], ["C", 0.8333, 0.5, 0.3739], ["C", 0.0, 0.8333, 0.3739], ["C", 0.0, 0.3333, 0.3739], ["H", 0.1667, 0.6667, 0.3499], ["H", 0.3333, 0.0, 0.3499], ["H", 0.1667, 0.1667, 0.3499], ["H", 0.3333, 0.5, 0.3499], ["H", 0.5, 0.8333, 0.3499], ["H", 0.5, 0.3333, 0.3499], ["H", 0.6667, 0.6667, 0.3499], ["H", 0.8333, 0.0, 0.3499], ["H", 0.6667, 0.1667, 0.3499], ["H", 0.8333, 0.5, 0.3499], ["H", 0.0, 0.8333, 0.3499], ["H", 0.0, 0.3333, 0.3499], ["Si", 0.0016, 0.5013, 0.0009], ["Si", 0.171, 0.8378, 0.999], ["Si", 0.9951, 0.9963, 0.9996], ["Si", 0.1651, 0.3339, 0.9988], ["Si", 0.3314, 0.6734, 0.9981], ["Si", 0.3317, 0.1659, 0.0017], ["Si", 0.4945, 0.4953, 0.9985], ["Si", 0.6622, 0.8315, 0.9983], ["Si", 0.5046, 0.0058, 0.0003], ["Si", 0.6693, 0.3368, 0.0014], ["Si", 0.8383, 0.6687, 0.003], ["Si", 0.8334, 0.1719, 0.999], ["C", 0.1657, 0.6694, 0.0136], ["C", 0.3354, 0.0012, 0.0143], ["C", 0.1633, 0.1667, 0.0136], ["C", 0.3314, 0.5033, 0.0124], ["C", 0.4998, 0.8353, 0.0134], ["C", 0.5002, 0.3334, 0.0142], ["C", 0.6654, 0.6655, 0.0125], ["C", 0.8299, 0.0013, 0.0124], ["C", 0.6695, 0.1707, 0.0147], ["C", 0.8351, 0.5009, 0.0155], ["C", 0.0042, 0.8368, 0.0147], ["C", 0.0009, 0.334, 0.0136], ["Si", 0.1665, 0.6674, 0.0561], ["Si", 0.3335, 0.9997, 0.0564], ["Si", 0.1654, 0.1666, 0.0561], ["Si", 0.3327, 0.5008, 0.0554], ["Si", 0.4999, 0.8334, 0.0558], ["Si", 0.5002, 0.3334, 0.0564], ["Si", 0.6656, 0.6662, 0.0558], ["Si", 0.8323, 0.0004, 0.0556], ["Si", 0.6673, 0.1671, 0.0566], ["Si", 0.8337, 0.4998, 0.0571], ["Si", 0.0017, 0.8344, 0.0566], ["Si", 0.0003, 0.3331, 0.0562], ["C", 0.1667, 0.5, 0.0703], ["C", 0.3333, 0.8333, 0.0703], ["C", 0.1667, 1.0, 0.0703], ["C", 0.3333, 0.3333, 0.0703], ["C", 0.5, 0.6667, 0.0703], ["C", 0.5, 0.1667, 0.0703], ["C", 0.6667, 0.5, 0.0703], ["C", 0.8333, 0.8333, 0.0703], ["C", 0.6667, 1.0, 0.0703], ["C", 0.8333, 0.3333, 0.0703], ["C", 0.0, 0.6667, 0.0703], ["C", 0.0, 0.1667, 0.0703], ["Si", 0.1667, 0.5, 0.1127], ["Si", 0.3333, 0.8333, 0.1127], ["Si", 0.1667, 1.0, 0.1127], ["Si", 0.3333, 0.3333, 0.1127], ["Si", 0.5, 0.6667, 0.1127], ["Si", 0.5, 0.1667, 0.1127], ["Si", 0.6667, 0.5, 0.1127], ["Si", 0.8333, 0.8333, 0.1127], ["Si", 0.6667, 1.0, 0.1127], ["Si", 0.8333, 0.3333, 0.1127], ["Si", 0.0, 0.6667, 0.1127], ["Si", 0.0, 0.1667, 0.1127], ["C", 0.1667, 0.6667, 0.1268], ["C", 0.3333, 0.0, 0.1268], ["C", 0.1667, 0.1667, 0.1268], ["C", 0.3333, 0.5, 0.1268], ["C", 0.5, 0.8333, 0.1268], ["C", 0.5, 0.3333, 0.1268], ["C", 0.6667, 0.6667, 0.1268], ["C", 0.8333, 0.0, 0.1268], ["C", 0.6667, 0.1667, 0.1268], ["C", 0.8333, 0.5, 0.1268], ["C", 0.0, 0.8333, 0.1268], ["C", 0.0, 0.3333, 0.1268], ["Si", 0.1667, 0.6667, 0.1691], ["Si", 0.3333, 0.0, 0.1691], ["Si", 0.1667, 0.1667, 0.1691], ["Si", 0.3333, 0.5, 0.1691], ["Si", 0.5, 0.8333, 0.1691], ["Si", 0.5, 0.3333, 0.1691], ["Si", 0.6667, 0.6667, 0.1691], ["Si", 0.8333, 0.0, 0.1691], ["Si", 0.6667, 0.1667, 0.1691], ["Si", 0.8333, 0.5, 0.1691], ["Si", 0.0, 0.8333, 0.1691], ["Si", 0.0, 0.3333, 0.1691], ["C", 1.0, 0.5, 0.1831], ["C", 0.1667, 0.8333, 0.1831], ["C", 0.0, 0.0, 0.1831], ["C", 0.1667, 0.3333, 0.1831], ["C", 0.3333, 0.6667, 0.1831], ["C", 0.3333, 0.1667, 0.1831], ["C", 0.5, 0.5, 0.1831], ["C", 0.6667, 0.8333, 0.1831], ["C", 0.5, 1.0, 0.1831], ["C", 0.6667, 0.3333, 0.1831], ["C", 0.8333, 0.6667, 0.1831], ["C", 0.8333, 0.1667, 0.1831], ["Si", 1.0, 0.5, 0.2254], ["Si", 0.1667, 0.8333, 0.2254], ["Si", 0.0, 0.0, 0.2254], ["Si", 0.1667, 0.3333, 0.2254], ["Si", 0.3333, 0.6667, 0.2254], ["Si", 0.3333, 0.1667, 0.2254], ["Si", 0.5, 0.5, 0.2254], ["Si", 0.6667, 0.8333, 0.2254], ["Si", 0.5, 1.0, 0.2254], ["Si", 0.6667, 0.3333, 0.2254], ["Si", 0.8333, 0.6667, 0.2254], ["Si", 0.8333, 0.1667, 0.2254], ["C", 0.1667, 0.6667, 0.2396], ["C", 0.3333, 0.0, 0.2396], ["C", 0.1667, 0.1667, 0.2396], ["C", 0.3333, 0.5, 0.2396], ["C", 0.5, 0.8333, 0.2396], ["C", 0.5, 0.3333, 0.2396], ["C", 0.6667, 0.6667, 0.2396], ["C", 0.8333, 0.0, 0.2396], ["C", 0.6667, 0.1667, 0.2396], ["C", 0.8333, 0.5, 0.2396], ["C", 0.0, 0.8333, 0.2396], ["C", 0.0, 0.3333, 0.2396], ["H", 0.1667, 0.6667, 0.2635], ["H", 0.3333, 0.0, 0.2635], ["H", 0.1667, 0.1667, 0.2635], ["H", 0.3333, 0.5, 0.2635], ["H", 0.5, 0.8333, 0.2635], ["H", 0.5, 0.3333, 0.2635], ["H", 0.6667, 0.6667, 0.2635], ["H", 0.8333, 0.0, 0.2635], ["H", 0.6667, 0.1667, 0.2635], ["H", 0.8333, 0.5, 0.2635], ["H", 0.0, 0.8333, 0.2635], ["H", 0.0, 0.3333, 0.2635], ["O", 0.1572, 0.3269, 0.9607], ["Al", 0.2419, 0.0236, 0.9367], ["O", 0.8562, 0.7869, 0.7435], ["O", 0.52, 0.1935, 0.7049], ["O", 0.4997, 0.4911, 0.6498], ["O", 0.9538, 0.3116, 0.7571], ["O", 0.3537, 0.2453, 0.7805], ["O", 0.654, 0.8197, 0.9614], ["O", 0.232, 0.5519, 0.7469], ["O", 0.0944, 0.7199, 0.8447], ["O", 0.5766, 0.1024, 0.853], ["O", 0.9024, 0.9355, 0.8049], ["Zr", 0.7218, 0.8153, 0.7766], ["Al", 0.5851, 0.8414, 0.927], ["Zr", 0.0339, 0.5359, 0.8775], ["O", 0.7118, 0.6929, 0.8351], ["O", 0.4143, 0.7349, 0.9091], ["O", 0.6941, 0.3457, 0.9642], ["Al", 0.0061, 0.3233, 0.6707], ["Al", 0.6841, 0.5212, 0.8448], ["O", 0.5017, 0.7601, 0.7667], ["Al", 0.3132, 0.5186, 0.714], ["O", 0.6571, 0.3193, 0.6513], ["Zr", 0.7843, 0.5592, 0.7445], ["O", 0.5265, 0.028, 0.9642], ["O", 0.8616, 0.6633, 0.9668], ["Al", 0.0484, 0.4635, 0.7312], ["Al", 0.2451, 0.4041, 0.8315], ["Al", 0.5463, 0.8672, 0.7317], ["O", 0.7896, 0.0104, 0.8567], ["Zr", 0.4997, 0.3638, 0.682], ["O", 0.137, 0.4892, 0.9139], ["Al", 0.8321, 0.8766, 0.8425], ["O", 0.4786, 0.9759, 0.7477], ["O", 0.075, 0.9112, 0.9155], ["O", 0.393, 0.409, 0.712], ["O", 0.6276, 0.5913, 0.7694], ["O", 0.9923, 0.4915, 0.9639], ["O", 0.3192, 0.6546, 0.649], ["Zr", 0.4651, 0.1635, 0.7511], ["O", 0.6033, 0.2386, 0.912], ["O", 0.3288, 0.1651, 0.6526], ["O", 0.3723, 0.5103, 0.8021], ["O", 0.1025, 0.2689, 0.8081], ["Al", 0.3052, 0.5502, 0.8972], ["O", 0.8258, 0.4965, 0.8617], ["O", 0.2202, 0.509, 0.86], ["O", 0.7092, 0.4991, 0.6991], ["O", 0.8686, 0.2186, 0.703], ["O", 0.749, 0.8651, 0.9082], ["Al", 0.4856, 0.44, 0.7884], ["Al", 0.8093, 0.0484, 0.8955], ["O", 0.3494, 0.9573, 0.9152], ["Al", 0.0044, 0.3385, 0.9361], ["O", 0.1916, 0.8549, 0.9616], ["O", 0.132, 0.9234, 0.7694], ["Al", 0.5037, 0.0763, 0.8911], ["Al", 0.847, 0.5085, 0.9462], ["O", 0.1784, 0.8558, 0.6507], ["O", 0.8572, 0.6548, 0.6508], ["O", 0.0194, 0.0017, 0.6503], ["Zr", 0.4988, 0.8072, 0.6668], ["Al", 0.0374, 0.9344, 0.737], ["O", 0.8439, 0.2629, 0.8197], ["Al", 0.9906, 0.3457, 0.7967], ["Al", 0.8955, 0.1415, 0.7375], ["O", 0.1372, 0.717, 0.9004], ["Al", 0.2741, 0.7739, 0.9321], ["Al", 0.7175, 0.0937, 0.8322], ["O", 0.971, 0.4715, 0.6538], ["Al", 0.1641, 0.9975, 0.668], ["Zr", 0.1514, 0.9002, 0.8725], ["O", 0.4682, 0.4646, 0.9629], ["O", 0.1314, 0.4297, 0.7001], ["Zr", 0.11, 0.7436, 0.7999], ["O", 0.9366, 0.6099, 0.7762], ["O", 0.9508, 0.5433, 0.715], ["O", 0.6703, 0.8241, 0.6488], ["O", 0.362, 0.1051, 0.8716], ["O", 0.8758, 0.4161, 0.9135], ["O", 0.8335, 0.1971, 0.9614], ["Al", 0.8735, 0.5451, 0.6773], ["O", 0.3185, 0.1635, 0.9652], ["O", 0.5767, 0.3983, 0.8163], ["Zr", 0.6671, 0.1586, 0.6798], ["O", 0.1223, 0.5326, 0.8005], ["O", 0.3094, 0.2946, 0.8468], ["O", 0.6382, 0.0248, 0.9121], ["O", 0.9518, 0.2021, 0.9083], ["O", 0.3165, 0.7869, 0.7953], ["O", 0.3256, 0.6976, 0.9623], ["Zr", 0.4382, 0.1804, 0.8294], ["Al", 0.3724, 0.2959, 0.8841], ["O", 0.8359, 0.1848, 0.6492], ["O", 0.4502, 0.7038, 0.7077], ["O", 0.6, 0.9688, 0.6982], ["O", 0.0268, 0.0911, 0.7501], ["O", 0.5644, 0.4012, 0.874], ["O", 0.781, 0.5856, 0.9172], ["O", 0.976, 0.967, 0.9636], ["O", 0.2773, 0.1861, 0.9154], ["O", 0.6344, 0.3492, 0.7561], ["O", 0.5183, 0.0026, 0.6488], ["Al", 0.7158, 0.4177, 0.8956], ["O", 0.1465, 0.9814, 0.7063], ["Zr", 0.8758, 0.8084, 0.9323], ["Al", 0.3083, 0.6191, 0.7828], ["Al", 0.3201, 0.3295, 0.9423], ["O", 0.647, 0.9525, 0.8051], ["O", 0.9767, 0.8995, 0.8635], ["O", 0.4896, 0.094, 0.795], ["Zr", 0.1214, 0.0894, 0.7944], ["Al", 0.4915, 0.9284, 0.786], ["O", 0.3697, 0.4375, 0.9066], ["Al", 0.6637, 0.1738, 0.9436], ["O", 0.7386, 0.9675, 0.7452], ["O", 0.2134, 0.0073, 0.8236], ["O", 0.1405, 0.3202, 0.6492]]}, "definitions": "The barrier for holes is the channel's valence edge less the insulator's, and that for electrons is the insulator's conduction edge less the channel's. By our own rule, the glass's valence edge passes over one filled level for every 20 anions, which in oxides usually puts it 0.2 to 0.7 eV under the highest, and with nitrogen can put it further. Its conduction edge passes over up to as many empty levels that are spread over fewer than ten atoms.", "run_times": ["r²SCAN and HSE06 on the channel's crystal (8 atoms): 8 s on 16 vCPUs (Intel Xeon).", "melt, quench and vibrations of the glass with PET-MAD, 6 runs (114 atoms): 2,028 to 2,134 s each on 4 vCPUs (AMD EPYC).", "r²SCAN relaxation of the glass in the DFT code, 6 runs (114 atoms): 77 to 222 s each on 16 vCPUs (AMD EPYC, Intel Xeon).", "levels of the glass in the DFT code, once with HSE06 and twice with dielectric-dependent PBE0, 6 runs (114 atoms): 200 to 488 s each on 16 vCPUs (AMD EPYC, Intel Xeon).", "melt and quench of the insulator on the channel with PET-MAD, 10 runs (286 atoms): 795 to 2,167 s each on 16 vCPUs (AMD EPYC, Intel Xeon).", "r²SCAN relaxation of the stack in the DFT code, 10 runs (382 atoms): 193 to 562 s each on 16 vCPUs (AMD EPYC, Intel Xeon)."]}